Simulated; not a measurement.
{"formula": "SrAu2S4", "space_group": "I4_1/a", "property": "refractive index and optical absorption", "method": {"name": "r²SCAN by independent particles, moved to HSE06's gap, without excitons, local fields, phonons or spin–orbit coupling", "program": "dft", "known_error": "In our tests on 54 crystals with direct gaps over 1.2 eV, it missed the refractive index measured below the gap by 3% on average, while Abbe numbers were about a quarter too high, and absorption near the edge was often only half the measured."}, "notes": ["If p, d or f levels of Au form a band edge, spin–orbit coupling mixes them, which can brighten a weak or forbidden transition, though not one that parity forbids.", "The onsets share the error of HSE06's gap. In our tests on 150 semiconductors to which it gave 1 to 4 eV, HSE06 missed the measured gap by 0.3 eV on average, and was up to about 1 eV too narrow in ionic ones."], "caution": "Some of these results are doubtful; see the notes after them.", "values": {"refractive_index_at_long_wavelengths": 2.89, "electronic_permittivity": 8.37, "refractive_index_at_589_nm": 3.65, "refractive_index_at_589_nm_by_polarisation": {"across c": 3.31, "along c": 4.25}, "birefringence_at_long_wavelengths": 0.534, "birefringence_at_589_nm": 0.941, "abbe_number": null, "onset_of_direct_absorption_at_1_per_μm_eV": 1.96, "onset_above_band_gap_eV": 0.39, "onset_of_direct_absorption_at_10_per_μm_eV": 2.25, "direct_absorption_at_589_nm_per_μm": 4.5, "efficiency_of_an_ideal_solar_cell_0.5_μm_thick_by_direct_absorption_percent": 19.7}, "structure": {"origin_choice": 2, "cell": {"a": 7.261, "c": 12.067}, "sites": [["Sr", "4a", 0, 0.25, 0.125], ["Au", "8d", 0, 0, 0.5], ["S", "16f", 0.1467, 0.0317, 0.3251]], "relaxed_in": "r²SCAN", "starting_structure": "a guess, made by putting other elements into another crystal's structure, and relaxing or resizing it with learned potentials"}, "ground_state": {"method": "r²SCAN", "program": "dft", "energy_above_hull_meV_per_atom": 0, "magnetic_order": "none"}, "notes_on_the_results": {"notes": ["Every transition is moved up by 0.58 eV, which makes the least direct gap 1.63 eV, as in HSE06. The band gap in HSE06 is 1.57 eV, and without phonons nothing is absorbed between the two.", "The transition across r²SCAN's least direct gap, at Γ, is forbidden or nearly so: its Kane energy 2|p|²/m is under 0.01 eV. The first transition at that point whose mean Kane energy is 1 eV or more lies 1.09 eV higher.", "Direct absorption that is under 1 per μm, but can still matter in a thick piece, begins at the least direct gap of 1.63 eV.", "The polarisations' onsets lie close together: their spread, from where one reaches 1 per μm to where all do, is 0.07 eV.", "Up to 9 eV, the mean ε₂, smoothed, has peaks of 9.4 at 3.1 eV, 12 at 4.1 eV and 7.0 at 7.0 eV.", "Light of 589 nm lies above the direct gap, so the index there is the real part of a complex one, which we haven't tested and which can change fast with the wavelength. The mean index rises by 0.2016 from 656 to 486 nm, for an Abbe number of 13.2, which doesn't count, since the crystal absorbs at or near those wavelengths.", "Sunlight (AM1.5G) offers 26.6 mA/cm² above the band gap of 1.57 eV, of which a film 500 nm thick on a mirror, with no reflection at its front, absorbs 17.0 by direct transitions. With only the radiative loss of a perfect absorber with that gap, a film's efficiency would be 19.7%.", "Spin–orbit coupling, which is left out, widens the least direct gap by 0.06 eV, and may move the onsets by as much.", "The remaining notes are on the crystal's structure and ground state.", "At its size, the gap in r²SCAN is typically 20 to 40% too narrow, by our tests, and can be under half the real one."]}, "run_times": {"this_property": ["HSE06 single point with band energies (14 atoms, 4×4×4 k-mesh, bands at 1 k-point): 42 s on 16 vCPUs (AMD EPYC).", "r²SCAN single point with independent-particle optics, 2 runs (14 atoms, 5×5×5 k-mesh): 22 s (1 k-point for the optics, 31 empty bands) and 5.8 min (70 empty bands) on 4 vCPUs (AMD EPYC).", "Together these used 36 vCPU-minutes."]}}